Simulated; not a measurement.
{"material": "amorphous Sn₀.₆Hf₀.₄O₂ on 4H-SiC", "family": "amorphous insulators on GaN and silicon carbide", "design": {"channel": "4H-SiC", "host": "Sn", "guest": "Hf", "share": 0.4, "nitrogen": 0}, "what": "one periodic stack of amorphous Sn₀.₆Hf₀.₄O₂ and 4H-SiC(0001), with two interfaces", "formula": "Hf13Sn20C120H24O78Si120", "method": "Quenched from the melt with the learned potential PET-MAD, and partly relaxed in r²SCAN with the channel's inner planes held. The barriers use this stack's line-up, HSE06 edges for the channel, and dielectric-dependent PBE0 edges for the vibrating glass. The channel is two mirrored halves, whose backs are capped with hydrogen and face each other across a gap.", "check_against_measurements": {"summary": "Barriers for holes were compared with 18 photoemission values from three groups, mostly of simple oxides on GaN. A change of insulator within one group's values was 0.63 eV off, against 1.03 eV for predicting no change, but among the metal oxides alone it was hardly better than predicting no change. Barriers for electrons failed the same check (1.6 eV off, no better than no change), and oxynitrides, the interface's own dipole and the other properties are unchecked.", "properties": {"barrier for holes": {"bar": "missed, with an error in a change of 0.63 eV, where 0.5 was allowed and predicting no change gives 1.03", "least_change_taken_as_resolved": "0.65 eV"}}, "failed": {"barrier for electrons": "an error in a change of 1.63 eV, against a bar of 0.50 and 1.60 for predicting no change"}}, "known_limit": "Against 12 measured cases on GaN and SiC, ten of this method's conduction edges were within about 0.8 eV, as often high as low. MgO's was about 3 eV too low, and that of an oxide of Al and Ti 1.5 eV too high. So a change in the barrier for electrons between insulators was no better than predicting none.", "caveats": ["By our own rule, a cell is partly crystallised if its cations' strongest Bragg peak is over half a perfect crystal's. Glassy ones have 0.15 to 0.4 of it, and some lie between.", "The hybrid's gaps of these glasses can miss those of real films by about 2 eV either way. Silica's is 9.9 eV against a measured 8.9 (Afanas'ev and Stesmans, 2000), and MgO's barriers on GaN are 2.3 eV for holes and 0.1 for electrons, against a measured 1.2 and 2.8 (Supardan and colleagues, 2019)."], "quench_ps": 13.8, "partly_crystallised": false, "strongest_bragg_peak_of_the_cations": 0.245, "barriers_ev": {"electrons": -1.264, "holes": 2.28}, "r2scan_gap_at_one_k_point_ev": 1.264, "largest_force_left_ev_angstrom": 0.099, "structure_from_learned_potential": {"lattice_angstrom": [[9.228, 5.328, 0.0], [-9.228, 5.328, 0.0], [0.0, 0.0, 44.06]], "sites_fractional": [["Si", 0.0001, 0.4999, 0.6222], ["Si", 0.1669, 0.8372, 0.6231], ["Si", 0.9958, 0.9995, 0.6229], ["Si", 0.1661, 0.3351, 0.6224], ["Si", 0.3347, 0.6707, 0.6213], ["Si", 0.3364, 0.1658, 0.6232], ["Si", 0.4953, 0.4978, 0.622], ["Si", 0.6668, 0.8361, 0.6233], ["Si", 0.4995, 0.0002, 0.6233], ["Si", 0.6665, 0.3358, 0.6226], ["Si", 0.834, 0.6651, 0.6227], ["Si", 0.833, 0.1683, 0.6218], ["C", 0.166, 0.6696, 0.6084], ["C", 0.3331, 0.0001, 0.608], ["C", 0.1672, 0.1661, 0.6096], ["C", 0.3322, 0.5015, 0.6073], ["C", 0.5016, 0.8359, 0.6077], ["C", 0.4994, 0.3333, 0.6079], ["C", 0.6659, 0.6662, 0.6094], ["C", 0.833, 0.0009, 0.6073], ["C", 0.6654, 0.1686, 0.6085], ["C", 0.8331, 0.5, 0.6078], ["C", 0.9988, 0.8339, 0.6084], ["C", 0.0003, 0.3342, 0.6075], ["Si", 0.1664, 0.6674, 0.5653], ["Si", 0.3332, 0.9999, 0.5652], ["Si", 0.1666, 0.1663, 0.5657], ["Si", 0.333, 0.5002, 0.5648], ["Si", 0.5006, 0.8342, 0.5652], ["Si", 0.4998, 0.333, 0.5651], ["Si", 0.6665, 0.6667, 0.5656], ["Si", 0.8333, 0.0001, 0.565], ["Si", 0.6662, 0.1669, 0.5654], ["Si", 0.8331, 0.4998, 0.565], ["Si", 0.9998, 0.8334, 0.5653], ["Si", 0.0001, 0.3335, 0.565], ["C", 0.1667, 0.5, 0.5507], ["C", 0.3333, 0.8333, 0.5507], ["C", 0.1667, 1.0, 0.5507], ["C", 0.3333, 0.3333, 0.5507], ["C", 0.5, 0.6667, 0.5507], ["C", 0.5, 0.1667, 0.5507], ["C", 0.6667, 0.5, 0.5507], ["C", 0.8333, 0.8333, 0.5507], ["C", 0.6667, 1.0, 0.5507], ["C", 0.8333, 0.3333, 0.5507], ["C", 0.0, 0.6667, 0.5507], ["C", 0.0, 0.1667, 0.5507], ["Si", 0.1667, 0.5, 0.5077], ["Si", 0.3333, 0.8333, 0.5077], ["Si", 0.1667, 1.0, 0.5077], ["Si", 0.3333, 0.3333, 0.5077], ["Si", 0.5, 0.6667, 0.5077], ["Si", 0.5, 0.1667, 0.5077], ["Si", 0.6667, 0.5, 0.5077], ["Si", 0.8333, 0.8333, 0.5077], ["Si", 0.6667, 1.0, 0.5077], ["Si", 0.8333, 0.3333, 0.5077], ["Si", 0.0, 0.6667, 0.5077], ["Si", 0.0, 0.1667, 0.5077], ["C", 0.1667, 0.6667, 0.4934], ["C", 0.3333, 0.0, 0.4934], ["C", 0.1667, 0.1667, 0.4934], ["C", 0.3333, 0.5, 0.4934], ["C", 0.5, 0.8333, 0.4934], ["C", 0.5, 0.3333, 0.4934], ["C", 0.6667, 0.6667, 0.4934], ["C", 0.8333, 0.0, 0.4934], ["C", 0.6667, 0.1667, 0.4934], ["C", 0.8333, 0.5, 0.4934], ["C", 0.0, 0.8333, 0.4934], ["C", 0.0, 0.3333, 0.4934], ["Si", 0.1667, 0.6667, 0.4505], ["Si", 0.3333, 0.0, 0.4505], ["Si", 0.1667, 0.1667, 0.4505], ["Si", 0.3333, 0.5, 0.4505], ["Si", 0.5, 0.8333, 0.4505], ["Si", 0.5, 0.3333, 0.4505], ["Si", 0.6667, 0.6667, 0.4505], ["Si", 0.8333, 0.0, 0.4505], ["Si", 0.6667, 0.1667, 0.4505], ["Si", 0.8333, 0.5, 0.4505], ["Si", 0.0, 0.8333, 0.4505], ["Si", 0.0, 0.3333, 0.4505], ["C", 1.0, 0.5, 0.4364], ["C", 0.1667, 0.8333, 0.4364], ["C", 0.0, 0.0, 0.4364], ["C", 0.1667, 0.3333, 0.4364], ["C", 0.3333, 0.6667, 0.4364], ["C", 0.3333, 0.1667, 0.4364], ["C", 0.5, 0.5, 0.4364], ["C", 0.6667, 0.8333, 0.4364], ["C", 0.5, 1.0, 0.4364], ["C", 0.6667, 0.3333, 0.4364], ["C", 0.8333, 0.6667, 0.4364], ["C", 0.8333, 0.1667, 0.4364], ["Si", 1.0, 0.5, 0.3934], ["Si", 0.1667, 0.8333, 0.3934], ["Si", 0.0, 0.0, 0.3934], ["Si", 0.1667, 0.3333, 0.3934], ["Si", 0.3333, 0.6667, 0.3934], ["Si", 0.3333, 0.1667, 0.3934], ["Si", 0.5, 0.5, 0.3934], ["Si", 0.6667, 0.8333, 0.3934], ["Si", 0.5, 1.0, 0.3934], ["Si", 0.6667, 0.3333, 0.3934], ["Si", 0.8333, 0.6667, 0.3934], ["Si", 0.8333, 0.1667, 0.3934], ["C", 0.1667, 0.6667, 0.3791], ["C", 0.3333, 0.0, 0.3791], ["C", 0.1667, 0.1667, 0.3791], ["C", 0.3333, 0.5, 0.3791], ["C", 0.5, 0.8333, 0.3791], ["C", 0.5, 0.3333, 0.3791], ["C", 0.6667, 0.6667, 0.3791], ["C", 0.8333, 0.0, 0.3791], ["C", 0.6667, 0.1667, 0.3791], ["C", 0.8333, 0.5, 0.3791], ["C", 0.0, 0.8333, 0.3791], ["C", 0.0, 0.3333, 0.3791], ["H", 0.1667, 0.6667, 0.3548], ["H", 0.3333, 0.0, 0.3548], ["H", 0.1667, 0.1667, 0.3548], ["H", 0.3333, 0.5, 0.3548], ["H", 0.5, 0.8333, 0.3548], ["H", 0.5, 0.3333, 0.3548], ["H", 0.6667, 0.6667, 0.3548], ["H", 0.8333, 0.0, 0.3548], ["H", 0.6667, 0.1667, 0.3548], ["H", 0.8333, 0.5, 0.3548], ["H", 0.0, 0.8333, 0.3548], ["H", 0.0, 0.3333, 0.3548], ["Si", 0.9975, 0.5003, 0.0002], ["Si", 0.1605, 0.828, 0.998], ["Si", 0.0019, 0.0019, 0.9997], ["Si", 0.1652, 0.3347, 0.0007], ["Si", 0.3327, 0.6672, 0.0003], ["Si", 0.3328, 0.1688, 0.0004], ["Si", 0.4985, 0.502, 0.001], ["Si", 0.6662, 0.8348, 0.9988], ["Si", 0.4995, 0.001, 0.9998], ["Si", 0.665, 0.3341, 0.0003], ["Si", 0.8309, 0.6667, 0.9989], ["Si", 0.8307, 0.1668, 0.0004], ["C", 0.165, 0.666, 0.0141], ["C", 0.3296, 0.9983, 0.0127], ["C", 0.1667, 0.1687, 0.0146], ["C", 0.3319, 0.5002, 0.0148], ["C", 0.5003, 0.8345, 0.014], ["C", 0.4988, 0.3348, 0.0147], ["C", 0.6662, 0.6685, 0.0136], ["C", 0.8329, 0.0004, 0.0137], ["C", 0.6652, 0.1675, 0.0147], ["C", 0.8321, 0.5016, 0.0142], ["C", 0.9975, 0.8325, 0.0137], ["C", 0.998, 0.3336, 0.0142], ["Si", 0.1663, 0.6668, 0.0569], ["Si", 0.3322, 0.9992, 0.0564], ["Si", 0.1667, 0.167, 0.0572], ["Si", 0.333, 0.4999, 0.0574], ["Si", 0.5004, 0.8337, 0.0568], ["Si", 0.4998, 0.3335, 0.0573], ["Si", 0.667, 0.6674, 0.0569], ["Si", 0.833, 0.9998, 0.0567], ["Si", 0.6664, 0.1667, 0.0572], ["Si", 0.8333, 0.5007, 0.057], ["Si", 0.9995, 0.8329, 0.0566], ["Si", 0.9996, 0.3334, 0.0572], ["C", 0.1667, 0.5, 0.0713], ["C", 0.3333, 0.8333, 0.0713], ["C", 0.1667, 1.0, 0.0713], ["C", 0.3333, 0.3333, 0.0713], ["C", 0.5, 0.6667, 0.0713], ["C", 0.5, 0.1667, 0.0713], ["C", 0.6667, 0.5, 0.0713], ["C", 0.8333, 0.8333, 0.0713], ["C", 0.6667, 1.0, 0.0713], ["C", 0.8333, 0.3333, 0.0713], ["C", 0.0, 0.6667, 0.0713], ["C", 0.0, 0.1667, 0.0713], ["Si", 0.1667, 0.5, 0.1143], ["Si", 0.3333, 0.8333, 0.1143], ["Si", 0.1667, 1.0, 0.1143], ["Si", 0.3333, 0.3333, 0.1143], ["Si", 0.5, 0.6667, 0.1143], ["Si", 0.5, 0.1667, 0.1143], ["Si", 0.6667, 0.5, 0.1143], ["Si", 0.8333, 0.8333, 0.1143], ["Si", 0.6667, 1.0, 0.1143], ["Si", 0.8333, 0.3333, 0.1143], ["Si", 0.0, 0.6667, 0.1143], ["Si", 0.0, 0.1667, 0.1143], ["C", 0.1667, 0.6667, 0.1286], ["C", 0.3333, 0.0, 0.1286], ["C", 0.1667, 0.1667, 0.1286], ["C", 0.3333, 0.5, 0.1286], ["C", 0.5, 0.8333, 0.1286], ["C", 0.5, 0.3333, 0.1286], ["C", 0.6667, 0.6667, 0.1286], ["C", 0.8333, 0.0, 0.1286], ["C", 0.6667, 0.1667, 0.1286], ["C", 0.8333, 0.5, 0.1286], ["C", 0.0, 0.8333, 0.1286], ["C", 0.0, 0.3333, 0.1286], ["Si", 0.1667, 0.6667, 0.1715], ["Si", 0.3333, 0.0, 0.1715], ["Si", 0.1667, 0.1667, 0.1715], ["Si", 0.3333, 0.5, 0.1715], ["Si", 0.5, 0.8333, 0.1715], ["Si", 0.5, 0.3333, 0.1715], ["Si", 0.6667, 0.6667, 0.1715], ["Si", 0.8333, 0.0, 0.1715], ["Si", 0.6667, 0.1667, 0.1715], ["Si", 0.8333, 0.5, 0.1715], ["Si", 0.0, 0.8333, 0.1715], ["Si", 0.0, 0.3333, 0.1715], ["C", 1.0, 0.5, 0.1856], ["C", 0.1667, 0.8333, 0.1856], ["C", 0.0, 0.0, 0.1856], ["C", 0.1667, 0.3333, 0.1856], ["C", 0.3333, 0.6667, 0.1856], ["C", 0.3333, 0.1667, 0.1856], ["C", 0.5, 0.5, 0.1856], ["C", 0.6667, 0.8333, 0.1856], ["C", 0.5, 1.0, 0.1856], ["C", 0.6667, 0.3333, 0.1856], ["C", 0.8333, 0.6667, 0.1856], ["C", 0.8333, 0.1667, 0.1856], ["Si", 1.0, 0.5, 0.2286], ["Si", 0.1667, 0.8333, 0.2286], ["Si", 0.0, 0.0, 0.2286], ["Si", 0.1667, 0.3333, 0.2286], ["Si", 0.3333, 0.6667, 0.2286], ["Si", 0.3333, 0.1667, 0.2286], ["Si", 0.5, 0.5, 0.2286], ["Si", 0.6667, 0.8333, 0.2286], ["Si", 0.5, 1.0, 0.2286], ["Si", 0.6667, 0.3333, 0.2286], ["Si", 0.8333, 0.6667, 0.2286], ["Si", 0.8333, 0.1667, 0.2286], ["C", 0.1667, 0.6667, 0.2429], ["C", 0.3333, 0.0, 0.2429], ["C", 0.1667, 0.1667, 0.2429], ["C", 0.3333, 0.5, 0.2429], ["C", 0.5, 0.8333, 0.2429], ["C", 0.5, 0.3333, 0.2429], ["C", 0.6667, 0.6667, 0.2429], ["C", 0.8333, 0.0, 0.2429], ["C", 0.6667, 0.1667, 0.2429], ["C", 0.8333, 0.5, 0.2429], ["C", 0.0, 0.8333, 0.2429], ["C", 0.0, 0.3333, 0.2429], ["H", 0.1667, 0.6667, 0.2672], ["H", 0.3333, 0.0, 0.2672], ["H", 0.1667, 0.1667, 0.2672], ["H", 0.3333, 0.5, 0.2672], ["H", 0.5, 0.8333, 0.2672], ["H", 0.5, 0.3333, 0.2672], ["H", 0.6667, 0.6667, 0.2672], ["H", 0.8333, 0.0, 0.2672], ["H", 0.6667, 0.1667, 0.2672], ["H", 0.8333, 0.5, 0.2672], ["H", 0.0, 0.8333, 0.2672], ["H", 0.0, 0.3333, 0.2672], ["O", 0.3373, 0.1862, 0.9628], ["O", 0.8971, 0.4759, 0.9062], ["O", 0.9751, 0.3291, 0.8712], ["Hf", 0.6639, 0.1776, 0.7458], ["Sn", 0.6065, 0.0759, 0.8198], ["Sn", 0.4072, 0.304, 0.8074], ["O", 0.6832, 0.4908, 0.7117], ["O", 0.862, 0.2512, 0.7734], ["Hf", 0.3278, 0.6344, 0.8176], ["Hf", 0.7274, 0.6656, 0.8305], ["Sn", 0.8482, 0.4817, 0.6874], ["O", 0.9731, 0.023, 0.7665], ["O", 0.3356, 0.6631, 0.9638], ["O", 0.0212, 0.524, 0.7643], ["O", 0.4724, 0.4784, 0.6591], ["O", 0.0939, 0.5575, 0.826], ["O", 0.6582, 0.5108, 0.9087], ["O", 0.3378, 0.6767, 0.6581], ["O", 0.7135, 0.7305, 0.8722], ["Sn", 0.0042, 0.3463, 0.7399], ["Sn", 0.9908, 0.6635, 0.9329], ["O", 0.5005, 0.6636, 0.9108], ["O", 0.8127, 0.6106, 0.7915], ["Hf", 0.6805, 0.3615, 0.868], ["Hf", 0.9473, 0.3315, 0.9288], ["Hf", 0.81, 0.013, 0.6873], ["O", 0.4612, 0.135, 0.7957], ["O", 0.6705, 0.8385, 0.9611], ["O", 0.6162, 0.683, 0.7608], ["O", 0.8256, 0.1697, 0.9631], ["O", 0.7575, 0.1813, 0.9075], ["O", 0.5236, 0.2289, 0.9045], ["Sn", 0.3871, 0.0313, 0.888], ["Sn", 0.3274, 0.5204, 0.9342], ["Hf", 0.5451, 0.7871, 0.8717], ["O", 0.168, 0.3409, 0.6593], ["O", 0.8267, 0.3213, 0.7157], ["O", 0.2131, 0.1121, 0.806], ["Sn", 0.3504, 0.9929, 0.6898], ["O", 0.1625, 0.3377, 0.9629], ["Hf", 0.8717, 0.1175, 0.8767], ["O", 0.9692, 0.8158, 0.8326], ["O", 0.688, 0.9953, 0.8508], ["O", 0.998, 0.4966, 0.6591], ["O", 0.7007, 0.0111, 0.7255], ["O", 0.3267, 0.4464, 0.8062], ["O", 0.5107, 0.1705, 0.7144], ["O", 0.0047, 0.0522, 0.8569], ["O", 0.8288, 0.5431, 0.847], ["O", 0.4083, 0.8676, 0.8203], ["O", 0.1143, 0.7344, 0.8925], ["Sn", 0.6857, 0.535, 0.7553], ["O", 0.1695, 0.3189, 0.7574], ["O", 0.9265, 0.8006, 0.9119], ["O", 0.7598, 0.2877, 0.8293], ["O", 0.4743, 0.3954, 0.7661], ["O", 0.3594, 0.1668, 0.6607], ["O", 0.3185, 0.6556, 0.7705], ["O", 0.5039, 0.005, 0.963], ["Sn", 0.5177, 0.3532, 0.9366], ["O", 0.1435, 0.8081, 0.9613], ["O", 0.8242, 0.6631, 0.9611], ["O", 0.3164, 0.65, 0.864], ["O", 0.6664, 0.3542, 0.6604], ["Sn", 0.9938, 0.9988, 0.8117], ["Hf", 0.2789, 0.9461, 0.8076], ["O", 0.6761, 0.8493, 0.6599], ["O", 0.5344, 0.6899, 0.8307], ["O", 0.0053, 0.1765, 0.9147], ["Sn", 0.2956, 0.5125, 0.6835], ["Sn", 0.6442, 0.0012, 0.9346], ["O", 0.9784, 0.9862, 0.6606], ["O", 0.2409, 0.9501, 0.8533], ["O", 0.336, 0.8429, 0.7179], ["O", 0.8493, 0.6613, 0.6604], ["Sn", 0.1611, 0.1557, 0.9347], ["O", 0.7816, 0.8676, 0.8053], ["O", 0.5263, 0.1453, 0.8542], ["O", 0.165, 0.5193, 0.7165], ["O", 0.205, 0.0326, 0.9056], ["O", 0.3097, 0.266, 0.7136], ["O", 0.6261, 0.009, 0.7783], ["O", 0.733, 0.9216, 0.9051], ["O", 0.4429, 0.5417, 0.714], ["Sn", 0.7389, 0.9045, 0.7603], ["O", 0.4979, 0.5072, 0.9632], ["O", 0.9899, 0.1806, 0.712], ["O", 0.5605, 0.4204, 0.8383], ["O", 0.986, 0.4937, 0.9628], ["Hf", 0.9834, 0.8306, 0.6902], ["O", 0.1505, 0.4971, 0.9142], ["Sn", 0.1254, 0.1327, 0.7327], ["Sn", 0.05, 0.8823, 0.875], ["Hf", 0.8843, 0.4594, 0.8014], ["O", 0.8543, 0.8735, 0.7153], ["O", 0.1667, 0.8578, 0.6608], ["Hf", 0.4863, 0.3425, 0.6913], ["O", 0.8308, 0.1637, 0.6584], ["O", 0.1605, 0.9777, 0.7141], ["O", 0.705, 0.3621, 0.7687], ["O", 0.4936, 0.9974, 0.6599], ["O", 0.6582, 0.3358, 0.9637], ["O", 0.477, 0.9153, 0.9009], ["O", 0.0163, 0.011, 0.9632], ["Hf", 0.7121, 0.7165, 0.9217], ["Sn", 0.3668, 0.5061, 0.7564], ["O", 0.1669, 0.8275, 0.7746], ["Sn", 0.1727, 0.6991, 0.7416], ["Sn", 0.0936, 0.5501, 0.8726], ["O", 0.9883, 0.6639, 0.7132], ["O", 0.3315, 0.3437, 0.9174]]}, "structure_after_r2scan": {"lattice_angstrom": [[9.228, 5.328, 0.0], [-9.228, 5.328, 0.0], [0.0, 0.0, 44.06]], "sites_fractional": [["Si", 0.0007, 0.4988, 0.6217], ["Si", 0.1673, 0.8361, 0.6227], ["Si", 0.996, 0.9979, 0.6227], ["Si", 0.1665, 0.334, 0.6222], ["Si", 0.3351, 0.6695, 0.6211], ["Si", 0.3372, 0.1649, 0.6228], ["Si", 0.496, 0.4968, 0.6217], ["Si", 0.6667, 0.8345, 0.6228], ["Si", 0.4999, 0.9988, 0.6227], ["Si", 0.6675, 0.3349, 0.6221], ["Si", 0.8348, 0.6641, 0.6225], ["Si", 0.8334, 0.1672, 0.6215], ["C", 0.1665, 0.6686, 0.6084], ["C", 0.3335, 0.9991, 0.6079], ["C", 0.1674, 0.1649, 0.6098], ["C", 0.3327, 0.5004, 0.6073], ["C", 0.5017, 0.8345, 0.6076], ["C", 0.5001, 0.3326, 0.6078], ["C", 0.6665, 0.6652, 0.6095], ["C", 0.8333, 1.0, 0.6074], ["C", 0.666, 0.1675, 0.6084], ["C", 0.8339, 0.4993, 0.6076], ["C", 0.9992, 0.8329, 0.6084], ["C", 0.0006, 0.3331, 0.6075], ["Si", 0.1666, 0.6673, 0.5652], ["Si", 0.3332, 0.9997, 0.5651], ["Si", 0.1666, 0.166, 0.5656], ["Si", 0.3331, 0.5001, 0.5648], ["Si", 0.5006, 0.8338, 0.565], ["Si", 0.4999, 0.3329, 0.5649], ["Si", 0.6666, 0.6664, 0.5655], ["Si", 0.8333, 0.9999, 0.5649], ["Si", 0.6663, 0.1668, 0.5652], ["Si", 0.8332, 0.4997, 0.5649], ["Si", 0.9998, 0.8332, 0.5652], ["Si", 0.0002, 0.3332, 0.5649], ["C", 0.1667, 0.5, 0.5507], ["C", 0.3333, 0.8333, 0.5507], ["C", 0.1667, 1.0, 0.5507], ["C", 0.3333, 0.3333, 0.5507], ["C", 0.5, 0.6667, 0.5507], ["C", 0.5, 0.1667, 0.5507], ["C", 0.6667, 0.5, 0.5507], ["C", 0.8333, 0.8333, 0.5507], ["C", 0.6667, 1.0, 0.5507], ["C", 0.8333, 0.3333, 0.5507], ["C", 0.0, 0.6667, 0.5507], ["C", 0.0, 0.1667, 0.5507], ["Si", 0.1667, 0.5, 0.5077], ["Si", 0.3333, 0.8333, 0.5077], ["Si", 0.1667, 1.0, 0.5077], ["Si", 0.3333, 0.3333, 0.5077], ["Si", 0.5, 0.6667, 0.5077], ["Si", 0.5, 0.1667, 0.5077], ["Si", 0.6667, 0.5, 0.5077], ["Si", 0.8333, 0.8333, 0.5077], ["Si", 0.6667, 1.0, 0.5077], ["Si", 0.8333, 0.3333, 0.5077], ["Si", 0.0, 0.6667, 0.5077], ["Si", 0.0, 0.1667, 0.5077], ["C", 0.1667, 0.6667, 0.4934], ["C", 0.3333, 0.0, 0.4934], ["C", 0.1667, 0.1667, 0.4934], ["C", 0.3333, 0.5, 0.4934], ["C", 0.5, 0.8333, 0.4934], ["C", 0.5, 0.3333, 0.4934], ["C", 0.6667, 0.6667, 0.4934], ["C", 0.8333, 0.0, 0.4934], ["C", 0.6667, 0.1667, 0.4934], ["C", 0.8333, 0.5, 0.4934], ["C", 0.0, 0.8333, 0.4934], ["C", 0.0, 0.3333, 0.4934], ["Si", 0.1667, 0.6667, 0.4505], ["Si", 0.3333, 0.0, 0.4505], ["Si", 0.1667, 0.1667, 0.4505], ["Si", 0.3333, 0.5, 0.4505], ["Si", 0.5, 0.8333, 0.4505], ["Si", 0.5, 0.3333, 0.4505], ["Si", 0.6667, 0.6667, 0.4505], ["Si", 0.8333, 0.0, 0.4505], ["Si", 0.6667, 0.1667, 0.4505], ["Si", 0.8333, 0.5, 0.4505], ["Si", 0.0, 0.8333, 0.4505], ["Si", 0.0, 0.3333, 0.4505], ["C", 1.0, 0.5, 0.4364], ["C", 0.1667, 0.8333, 0.4364], ["C", 0.0, 0.0, 0.4364], ["C", 0.1667, 0.3333, 0.4364], ["C", 0.3333, 0.6667, 0.4364], ["C", 0.3333, 0.1667, 0.4364], ["C", 0.5, 0.5, 0.4364], ["C", 0.6667, 0.8333, 0.4364], ["C", 0.5, 1.0, 0.4364], ["C", 0.6667, 0.3333, 0.4364], ["C", 0.8333, 0.6667, 0.4364], ["C", 0.8333, 0.1667, 0.4364], ["Si", 1.0, 0.5, 0.3934], ["Si", 0.1667, 0.8333, 0.3934], ["Si", 0.0, 0.0, 0.3934], ["Si", 0.1667, 0.3333, 0.3934], ["Si", 0.3333, 0.6667, 0.3934], ["Si", 0.3333, 0.1667, 0.3934], ["Si", 0.5, 0.5, 0.3934], ["Si", 0.6667, 0.8333, 0.3934], ["Si", 0.5, 1.0, 0.3934], ["Si", 0.6667, 0.3333, 0.3934], ["Si", 0.8333, 0.6667, 0.3934], ["Si", 0.8333, 0.1667, 0.3934], ["C", 0.1667, 0.6667, 0.3791], ["C", 0.3333, 0.0, 0.3791], ["C", 0.1667, 0.1667, 0.3791], ["C", 0.3333, 0.5, 0.3791], ["C", 0.5, 0.8333, 0.3791], ["C", 0.5, 0.3333, 0.3791], ["C", 0.6667, 0.6667, 0.3791], ["C", 0.8333, 0.0, 0.3791], ["C", 0.6667, 0.1667, 0.3791], ["C", 0.8333, 0.5, 0.3791], ["C", 0.0, 0.8333, 0.3791], ["C", 0.0, 0.3333, 0.3791], ["H", 0.1667, 0.6667, 0.3548], ["H", 0.3333, 0.0, 0.3548], ["H", 0.1667, 0.1667, 0.3548], ["H", 0.3333, 0.5, 0.3548], ["H", 0.5, 0.8333, 0.3548], ["H", 0.5, 0.3333, 0.3548], ["H", 0.6667, 0.6667, 0.3548], ["H", 0.8333, 0.0, 0.3548], ["H", 0.6667, 0.1667, 0.3548], ["H", 0.8333, 0.5, 0.3548], ["H", 0.0, 0.8333, 0.3548], ["H", 0.0, 0.3333, 0.3548], ["Si", 0.9986, 0.4991, 0.0003], ["Si", 0.1612, 0.8269, 0.9978], ["Si", 0.0026, 0.0006, 0.9995], ["Si", 0.1654, 0.3334, 0.0006], ["Si", 0.3333, 0.6663, 0.9999], ["Si", 0.3339, 0.1677, 0.0004], ["Si", 0.4996, 0.5011, 0.001], ["Si", 0.6668, 0.8335, 0.9989], ["Si", 0.5004, 0.0, 0.9993], ["Si", 0.666, 0.333, 0.0003], ["Si", 0.8317, 0.6658, 0.999], ["Si", 0.8317, 0.1656, 0.0005], ["C", 0.166, 0.6653, 0.0139], ["C", 0.3306, 0.9974, 0.0123], ["C", 0.1674, 0.1677, 0.0143], ["C", 0.3325, 0.4992, 0.0145], ["C", 0.5006, 0.8336, 0.0137], ["C", 0.4998, 0.3341, 0.0145], ["C", 0.6668, 0.6674, 0.0135], ["C", 0.8338, 0.9994, 0.0135], ["C", 0.666, 0.1665, 0.0144], ["C", 0.833, 0.5006, 0.014], ["C", 0.9983, 0.8317, 0.0135], ["C", 0.9987, 0.3326, 0.0141], ["Si", 0.1665, 0.6667, 0.0568], ["Si", 0.3324, 0.9989, 0.0564], ["Si", 0.1668, 0.1668, 0.0571], ["Si", 0.333, 0.4997, 0.0572], ["Si", 0.5003, 0.8335, 0.0568], ["Si", 0.4999, 0.3334, 0.0573], ["Si", 0.6671, 0.6672, 0.0569], ["Si", 0.8332, 0.9995, 0.0567], ["Si", 0.6665, 0.1665, 0.0571], ["Si", 0.8334, 0.5004, 0.057], ["Si", 0.9996, 0.8327, 0.0566], ["Si", 0.9997, 0.3332, 0.0572], ["C", 0.1667, 0.5, 0.0713], ["C", 0.3333, 0.8333, 0.0713], ["C", 0.1667, 1.0, 0.0713], ["C", 0.3333, 0.3333, 0.0713], ["C", 0.5, 0.6667, 0.0713], ["C", 0.5, 0.1667, 0.0713], ["C", 0.6667, 0.5, 0.0713], ["C", 0.8333, 0.8333, 0.0713], ["C", 0.6667, 1.0, 0.0713], ["C", 0.8333, 0.3333, 0.0713], ["C", 0.0, 0.6667, 0.0713], ["C", 0.0, 0.1667, 0.0713], ["Si", 0.1667, 0.5, 0.1143], ["Si", 0.3333, 0.8333, 0.1143], ["Si", 0.1667, 1.0, 0.1143], ["Si", 0.3333, 0.3333, 0.1143], ["Si", 0.5, 0.6667, 0.1143], ["Si", 0.5, 0.1667, 0.1143], ["Si", 0.6667, 0.5, 0.1143], ["Si", 0.8333, 0.8333, 0.1143], ["Si", 0.6667, 1.0, 0.1143], ["Si", 0.8333, 0.3333, 0.1143], ["Si", 0.0, 0.6667, 0.1143], ["Si", 0.0, 0.1667, 0.1143], ["C", 0.1667, 0.6667, 0.1286], ["C", 0.3333, 0.0, 0.1286], ["C", 0.1667, 0.1667, 0.1286], ["C", 0.3333, 0.5, 0.1286], ["C", 0.5, 0.8333, 0.1286], ["C", 0.5, 0.3333, 0.1286], ["C", 0.6667, 0.6667, 0.1286], ["C", 0.8333, 0.0, 0.1286], ["C", 0.6667, 0.1667, 0.1286], ["C", 0.8333, 0.5, 0.1286], ["C", 0.0, 0.8333, 0.1286], ["C", 0.0, 0.3333, 0.1286], ["Si", 0.1667, 0.6667, 0.1715], ["Si", 0.3333, 0.0, 0.1715], ["Si", 0.1667, 0.1667, 0.1715], ["Si", 0.3333, 0.5, 0.1715], ["Si", 0.5, 0.8333, 0.1715], ["Si", 0.5, 0.3333, 0.1715], ["Si", 0.6667, 0.6667, 0.1715], ["Si", 0.8333, 0.0, 0.1715], ["Si", 0.6667, 0.1667, 0.1715], ["Si", 0.8333, 0.5, 0.1715], ["Si", 0.0, 0.8333, 0.1715], ["Si", 0.0, 0.3333, 0.1715], ["C", 1.0, 0.5, 0.1856], ["C", 0.1667, 0.8333, 0.1856], ["C", 0.0, 0.0, 0.1856], ["C", 0.1667, 0.3333, 0.1856], ["C", 0.3333, 0.6667, 0.1856], ["C", 0.3333, 0.1667, 0.1856], ["C", 0.5, 0.5, 0.1856], ["C", 0.6667, 0.8333, 0.1856], ["C", 0.5, 1.0, 0.1856], ["C", 0.6667, 0.3333, 0.1856], ["C", 0.8333, 0.6667, 0.1856], ["C", 0.8333, 0.1667, 0.1856], ["Si", 1.0, 0.5, 0.2286], ["Si", 0.1667, 0.8333, 0.2286], ["Si", 0.0, 0.0, 0.2286], ["Si", 0.1667, 0.3333, 0.2286], ["Si", 0.3333, 0.6667, 0.2286], ["Si", 0.3333, 0.1667, 0.2286], ["Si", 0.5, 0.5, 0.2286], ["Si", 0.6667, 0.8333, 0.2286], ["Si", 0.5, 1.0, 0.2286], ["Si", 0.6667, 0.3333, 0.2286], ["Si", 0.8333, 0.6667, 0.2286], ["Si", 0.8333, 0.1667, 0.2286], ["C", 0.1667, 0.6667, 0.2429], ["C", 0.3333, 0.0, 0.2429], ["C", 0.1667, 0.1667, 0.2429], ["C", 0.3333, 0.5, 0.2429], ["C", 0.5, 0.8333, 0.2429], ["C", 0.5, 0.3333, 0.2429], ["C", 0.6667, 0.6667, 0.2429], ["C", 0.8333, 0.0, 0.2429], ["C", 0.6667, 0.1667, 0.2429], ["C", 0.8333, 0.5, 0.2429], ["C", 0.0, 0.8333, 0.2429], ["C", 0.0, 0.3333, 0.2429], ["H", 0.1667, 0.6667, 0.2672], ["H", 0.3333, 0.0, 0.2672], ["H", 0.1667, 0.1667, 0.2672], ["H", 0.3333, 0.5, 0.2672], ["H", 0.5, 0.8333, 0.2672], ["H", 0.5, 0.3333, 0.2672], ["H", 0.6667, 0.6667, 0.2672], ["H", 0.8333, 0.0, 0.2672], ["H", 0.6667, 0.1667, 0.2672], ["H", 0.8333, 0.5, 0.2672], ["H", 0.0, 0.8333, 0.2672], ["H", 0.0, 0.3333, 0.2672], ["O", 0.3399, 0.184, 0.9626], ["O", 0.9005, 0.4699, 0.9064], ["O", 0.9799, 0.3257, 0.8699], ["Hf", 0.6669, 0.1724, 0.7452], ["Sn", 0.6127, 0.0721, 0.8197], ["Sn", 0.4153, 0.3004, 0.8073], ["O", 0.6871, 0.4877, 0.7115], ["O", 0.8741, 0.2558, 0.7739], ["Hf", 0.335, 0.6302, 0.8172], ["Hf", 0.7341, 0.6597, 0.8313], ["Sn", 0.8517, 0.4793, 0.687], ["O", 0.9835, 0.0244, 0.7665], ["O", 0.3361, 0.6609, 0.9633], ["O", 0.0265, 0.5225, 0.7632], ["O", 0.4738, 0.4759, 0.659], ["O", 0.1, 0.5524, 0.8256], ["O", 0.6624, 0.5079, 0.9089], ["O", 0.34, 0.6751, 0.658], ["O", 0.7186, 0.728, 0.8723], ["Sn", 0.0103, 0.3449, 0.739], ["Sn", 0.9919, 0.6583, 0.9334], ["O", 0.5044, 0.6586, 0.9106], ["O", 0.8178, 0.6013, 0.7919], ["Hf", 0.6892, 0.3579, 0.8687], ["Hf", 0.9541, 0.3284, 0.9295], ["Hf", 0.8113, 0.0105, 0.6863], ["O", 0.4673, 0.132, 0.795], ["O", 0.6713, 0.8364, 0.961], ["O", 0.6231, 0.6775, 0.7601], ["O", 0.8289, 0.1669, 0.9629], ["O", 0.7635, 0.1789, 0.9073], ["O", 0.5271, 0.2278, 0.9041], ["Sn", 0.3933, 0.0293, 0.8882], ["Sn", 0.3323, 0.5177, 0.9348], ["Hf", 0.5516, 0.7839, 0.8718], ["O", 0.1696, 0.3393, 0.6593], ["O", 0.8302, 0.3167, 0.7151], ["O", 0.2206, 0.1097, 0.8065], ["Sn", 0.352, 0.9904, 0.6889], ["O", 0.1619, 0.335, 0.9624], ["Hf", 0.8784, 0.1155, 0.8766], ["O", 0.9786, 0.8127, 0.8322], ["O", 0.696, 0.9917, 0.8501], ["O", 0.9992, 0.4946, 0.6587], ["O", 0.7056, 0.0074, 0.7255], ["O", 0.335, 0.4424, 0.8056], ["O", 0.5142, 0.1646, 0.714], ["O", 0.009, 0.0472, 0.8566], ["O", 0.8332, 0.5434, 0.8489], ["O", 0.4149, 0.8643, 0.8188], ["O", 0.1174, 0.7275, 0.8929], ["Sn", 0.6933, 0.5301, 0.7554], ["O", 0.1775, 0.3212, 0.7563], ["O", 0.9295, 0.7942, 0.9113], ["O", 0.7639, 0.2853, 0.8291], ["O", 0.481, 0.3904, 0.7658], ["O", 0.3631, 0.1659, 0.6604], ["O", 0.3235, 0.6516, 0.77], ["O", 0.5072, 0.0042, 0.9623], ["Sn", 0.5204, 0.3506, 0.9367], ["O", 0.1438, 0.8058, 0.961], ["O", 0.8253, 0.6608, 0.9609], ["O", 0.3222, 0.6479, 0.8634], ["O", 0.669, 0.3532, 0.6601], ["Sn", 1.0, 0.9946, 0.8118], ["Hf", 0.2854, 0.9432, 0.8075], ["O", 0.6765, 0.8474, 0.6596], ["O", 0.5404, 0.6864, 0.8305], ["O", 0.0115, 0.1741, 0.9142], ["Sn", 0.2999, 0.511, 0.683], ["Sn", 0.65, 0.9994, 0.935], ["O", 0.9762, 0.9813, 0.6607], ["O", 0.2482, 0.9426, 0.8535], ["O", 0.3381, 0.8409, 0.717], ["O", 0.8521, 0.6602, 0.6603], ["Sn", 0.1653, 0.1525, 0.9351], ["O", 0.7899, 0.8599, 0.8038], ["O", 0.5326, 0.141, 0.8543], ["O", 0.1658, 0.5182, 0.715], ["O", 0.2098, 0.0308, 0.905], ["O", 0.316, 0.267, 0.713], ["O", 0.6396, 0.01, 0.7782], ["O", 0.7369, 0.9186, 0.9051], ["O", 0.4463, 0.5441, 0.7138], ["Sn", 0.7499, 0.8997, 0.759], ["O", 0.5003, 0.5061, 0.9628], ["O", 0.9938, 0.176, 0.7119], ["O", 0.5682, 0.4165, 0.8378], ["O", 0.9897, 0.4919, 0.9626], ["Hf", 0.9844, 0.8278, 0.6903], ["O", 0.1562, 0.4905, 0.9135], ["Sn", 0.1335, 0.1339, 0.7325], ["Sn", 0.0569, 0.8765, 0.875], ["Hf", 0.8928, 0.4512, 0.8003], ["O", 0.8547, 0.8691, 0.7162], ["O", 0.1671, 0.857, 0.6606], ["Hf", 0.4919, 0.3411, 0.6903], ["O", 0.8318, 0.1617, 0.6582], ["O", 0.1639, 0.9779, 0.7134], ["O", 0.7107, 0.3567, 0.7677], ["O", 0.4948, 0.9948, 0.6595], ["O", 0.6602, 0.3339, 0.9635], ["O", 0.4844, 0.9143, 0.9006], ["O", 0.018, 0.0082, 0.9628], ["Hf", 0.7159, 0.713, 0.9224], ["Sn", 0.3769, 0.5049, 0.7564], ["O", 0.1747, 0.8266, 0.7742], ["Sn", 0.1779, 0.6968, 0.7411], ["Sn", 0.1006, 0.5462, 0.8727], ["O", 0.9903, 0.6611, 0.7131], ["O", 0.3347, 0.3407, 0.9173]]}, "definitions": "The barrier for holes is the channel's valence edge less the insulator's, and that for electrons is the insulator's conduction edge less the channel's. By our own rule, the glass's valence edge passes over one filled level for every 20 anions, which in oxides usually puts it 0.2 to 0.7 eV under the highest, and with nitrogen can put it further. Its conduction edge passes over up to as many empty levels that are spread over fewer than ten atoms.", "run_times": ["r²SCAN and HSE06 on the channel's crystal (8 atoms): 8 s on 16 vCPUs (Intel Xeon).", "melt, quench and vibrations of the glass with PET-MAD, 6 runs (105 atoms): 1,326 to 1,436 s each on 4 vCPUs (Intel Xeon).", "r²SCAN relaxation of the glass in the DFT code, 6 runs (105 atoms): 171 to 917 s each on 16 vCPUs (AMD EPYC, Intel Xeon).", "levels of the glass in the DFT code, once with HSE06 and twice with dielectric-dependent PBE0, 6 runs (105 atoms): 366 to 795 s each on 16 vCPUs (AMD EPYC, Intel Xeon).", "melt and quench of the insulator on the channel with PET-MAD, 10 runs (279 atoms): 666 to 2,263 s each on 16 vCPUs (AMD EPYC, Intel Xeon).", "r²SCAN relaxation of the stack in the DFT code, 10 runs (375 atoms): 201 to 665 s each on 16 vCPUs (AMD EPYC, Intel Xeon)."]}